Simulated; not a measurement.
{"formula": "KBiO2", "space_group": "C2/c", "property": "lattice thermal conductivity", "of": {"temperature_K": 600}, "method": {"name": "the phonons' Boltzmann equation with three-phonon, four-phonon and isotope scattering, and wave-like tunnelling between branches, on forces from r²SCAN", "program": "The DFT code, phono3py 4.13 and FourPhonon 1.3, with our own scripts for the force constants", "known_error": "In our tests near 300 K, some in PBEsol, crystals that were too anharmonic for this method or had imaginary modes came out at 0.3 to 4 times the measured value."}, "notes": ["Wavevectors q are in the reciprocal axes of the conventional cell.", "The vibrations are calculated without spin–orbit coupling, which can shift them with such heavy atoms."], "caution": "Some of these results are doubtful; see the notes after them.", "values": {"conductivity_W_per_m_K": null}, "structure": {"cell": {"a": 7.855, "b": 7.963, "c": 6.602, "beta": 132.21}, "sites": [["K", "4e", 0, 0.1195, 0.25], ["Bi", "4e", 0, 0.6449, 0.25], ["O", "8f", 0.2167, 0.1854, 0.7768]], "relaxed_in": "r²SCAN", "starting_structure": "a measured one from the Crystallography Open Database"}, "ground_state": {"method": "r²SCAN", "program": "dft", "energy_above_hull_meV_per_atom": 0, "magnetic_order": "none"}, "notes_on_the_results": {"notes": ["The conductivity isn't settled, since at 600 K the calculated widths of its phonons are on average 9.8% of their frequencies, and we trust this perturbation theory only up to 8%. The fitted force constants give no imaginary phonon.", "The solution itself came to 1.27 W/(m K), as a mean over directions. That and the figures below may be far off, and count as no values. In our tests, crystals that were too anharmonic mostly came out at 0.4 to 0.9 times their measured conductivities, but CuI at 4 times. The force constants were fitted to the forces in 178 randomly displaced supercells, with Born charges found by perturbation theory with r²SCAN.", "By direction, the solution came to 1.23 W/(m K) along a, 0.69 along b and 1.24 along c, and its principal values are 0.69, 1.07 and 2.06. The lowest lies along b.", "The heat capacity is 2.09 MJ/(m³ K). In displacements as large as classical thermal motion's, the cubic forces are 28% of the harmonic ones. The strongest bonds set that figure, which says little of a loosely held atom. Over all the modes, most of which carry little heat, the phonons' widths are on average 9.8% of their frequencies. Four-phonon collisions make 18% of the scattering of those that carry the heat.", "Half of the heat is carried by phonons below 33 cm⁻¹, and nine tenths below 336, in a spectrum that reaches 593. Half is carried by free paths of over 12 nm, in modes that hold 0.99% of the heat capacity. Half is carried by phonons that are faster than 1.8 km/s, and half by those that live longer than 6.8 ps. These medians follow whichever modes still carry the heat, so more scattering can raise them. Those figures are of the mean over directions. In the worst one, half of the heat is carried by modes that hold 0.42% of the heat capacity, and the carriers' velocities have a median component that way of 1.1 km/s, and their lifetimes a median of 8.4 ps. In the best, those are 0.63%, 1.7 km/s and 6.8 ps.", "By frequency, in steps of 50 cm⁻¹ from zero, the shares of the heat are 73, 5, 5, 1, 1, 4, 2, 1, 1 and 4%, with 4% above 500. By branch, counted from the lowest at each wavevector, the first 6 carry 23, 25, 29, 1, 1 and 1%, and the other 18 together 21%.", "These are the 8 modes with the largest shares of the heat on this mesh of 1,386 wavevectors, each with its number of equivalent wavevectors, its frequency, speed and lifetime, and their joint share: branch 3 at q = (1/9, 0, −2/99), ×2, 22 cm⁻¹, 4.0 km/s, 37 ps, 3.9%; branch 3 at q = (1/9, 1/7, −2/99), ×4, 25 cm⁻¹, 3.4 km/s, 17 ps, 2.5%; branch 3 at q = (1/9, 0, −1/9), ×2, 20 cm⁻¹, 3.5 km/s, 30 ps, 2.5%; branch 3 at q = (1/9, 1/7, −1/9), ×4, 24 cm⁻¹, 3.1 km/s, 17 ps, 2.1%; branch 3 at q = (0, 1/7, 1/11), ×4, 28 cm⁻¹, 3.3 km/s, 15 ps, 2.0%; branch 2 at q = (0, 0, 1/11), ×2, 15 cm⁻¹, 2.4 km/s, 42 ps, 1.6%; branch 3 at q = (0, 0, 1/11), ×2, 25 cm⁻¹, 3.8 km/s, 15 ps, 1.5%; branch 1 at q = (0, 0, 1/11), ×2, 10 cm⁻¹, 1.7 km/s, 67 ps, 1.4%. The modes nearest Γ also stand for the longer waves that the mesh misses, so their shares, and those of the lowest frequencies, depend on the mesh. The four-phonon rates are sampled at random, so the lifetime and share of a mode that is scattered mostly that way can be far off.", "It would be 19% higher without four-phonon scattering, the same with one isotope of each element, and 1% lower by relaxation times, which treat every collision as resisting the flow. Tunnelling between modes gives 22% of it, or 0.28 W/(m K), which is left out of the shares of the heat above. Our own correction for the longest sound waves, which phono3py's mesh samples poorly, gives 9% of the conductivity. In grains of 100 nm, whose walls scatter every phonon, it is 1.08 W/(m K), or 85% as much. That includes 0.28 W/(m K) of tunnelling, which was calculated again with the walls' scattering added to the modes' widths. Of the heat in those grains, tunnelling aside, half is carried below 39 cm⁻¹ and nine tenths below 408, and the lowest three branches carry 71%. With tunnelling, the conductivity within such a grain is 1.06 W/(m K) along a, 0.59 along b and 1.03 along c. Tunnelling isn't calculated again for the mean values without four-phonon scattering and with one isotope of each element, but is held at 0.28 W/(m K).", "By the fitted force constants, the lowest optical mode at Γ is 66 cm⁻¹, moving the atoms mostly along c, with 92% of its kinetic energy on Bi; and the lowest mode of the waves that double the cell, at q = (1/2, 1/2, 1/2), is 35 cm⁻¹, with 86% of its kinetic energy on Bi. Under 40 cm⁻¹ the fit can be off by tens of cm⁻¹, and can hide a weak instability. A mode can be low because its atoms are heavy, so these shares needn't show which atom is held most loosely.", "At 600 K its phonons are strongly damped. Heat then also shifts their frequencies, which is left out, and can change the value by a third or more.", "A separate calculation of its harmonic spectrum, by frozen waves, found no imaginary mode at its own wavevectors.", "The remaining notes are on the crystal's structure and ground state.", "Its cell's c ends 11% longer than in the measured structure from which it began, which is beyond the usual error.", "Without spin–orbit coupling, a wide gap in r²SCAN of an oxide of Bi is typically within about 10% of the measured edge of absorption."]}, "run_times": {"this_property": ["Drawing of randomly displaced supercells: 2 s on 4 vCPUs (AMD EPYC).", "r²SCAN single point, 180 runs: from 6 s (24 atoms, 4 k-points) to 27 s (40 atoms, 2×2×2 k-mesh) on 4 vCPUs (AMD EPYC), summing to 48 min.", "r²SCAN single point, 2 runs (40 atoms, 12 k-points): 10 to 11 s each on 16 vCPUs (AMD EPYC).", "r²SCAN DFPT permittivity and Born charges with their ground state (8 atoms, 100 k-points, further k-points of its own for the field's response): 17 s on 16 vCPUs (AMD EPYC).", "phono3py and FourPhonon, phonon Boltzmann transport with three-phonon scattering and randomly sampled four-phonon processes, after a fit of force constants to given forces (8 atoms, 1,386 three-phonon q-points): 4.8 min on 16 vCPUs (Intel Xeon).", "Together these used 4.6 vCPU-hours."]}}